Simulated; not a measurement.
{"formula": "YAu3", "space_group": "Pmmn", "property": "relaxed structure and ground state", "method": {"name": "BEEF-vdW", "program": "VASP 6.6.1", "in_general": "The crystal is relaxed with density functional theory in VASP, a plane-wave PAW code, using BEEF-vdW, a nonlocal van der Waals functional that was trained on molecules, solids and surfaces, with spin. DFT starts from a learned potential's guess (PET-MAD or PET-OMat) where that lies near the starting structure, and from the starting structure too where the guess goes far. A few collinear magnetic orders are tried wherever a moment survives, and the relaxation keeps the starting symmetry unless such an order lowers it. All this is at 0 K, for perfectly ordered crystals, without zero-point energy, spin–orbit coupling or a Hubbard U. VASP gives the energies, forces and stresses, and our own optimiser moves the atoms and the cell, with the stress corrected for the finite cutoff."}, "values": {"volume_Å3_per_atom": 20.87, "density_g_per_cm3": 13.52, "formation_energy_eV_per_atom": -0.717, "band_gap_eV": 0.0, "magnetic_order": "none"}, "structure": {"origin_choice": 2, "cell": {"a": 5.079, "b": 6.32, "c": 5.201}, "sites": [["Y", "2a", 0.25, 0.25, 0.1592], ["Au", "2b", 0.25, 0.75, 0.1675], ["Au", "4e", 0.25, 0.5053, 0.6649]], "relaxed_in": "BEEF-vdW", "starting_structure": "a calculated one from the Materials Project", "before_relaxation": {"space_group": "Pmmn", "origin_choice": 2, "cell": {"a": 5, "b": 6.228, "c": 5.103}, "sites": [["Y", "2a", 0.25, 0.25, 0.1555], ["Au", "2b", 0.25, 0.75, 0.1691], ["Au", "4e", 0.25, 0.5077, 0.6614]]}}, "notes_on_the_results": {"notes": ["Relaxed YAu₃: space group Pmmn, 8 atoms in the primitive cell, 20.87 Å³ per atom, 13.52 g/cm³", "Neighbours: Y has 12 Au at 3.04 to 3.16 Å [anticuboctahedron]. Au1 has 8 Au (2 at 3.01, 2 at 3.04 and 4 at 3.13 Å) and 4 Y (2 at 3.06 and 2 at 3.16 Å) [anticuboctahedron]. Au2 has 8 Au at 3.01 to 3.23 Å and 4 Y (1 at 3.04, 1 at 3.09 and 2 at 3.11 Å) [anticuboctahedron].", "Formation energy: −0.717 eV per atom, from hcp Y (space group P6_3/mmc) and fcc Au (space group Fm-3m).", "Magnetism: no moments. No lower state came from starting with parallel spins.", "Band gap (BEEF-vdW): none, so it is a metal. The density of states at the Fermi level, averaged over about 0.1 eV, is 0.37 per eV per atom."]}, "run_times": {"this_calculation": ["VASP, BEEF-vdW single point, 4 runs (8 atoms): from 53 s (36 k-points, spin-polarised, light settings) to 2.6 min (256 k-points) on 16 vCPUs, summing to 6.6 min.", "The learned potential PET-OMat, finite-difference Hessian to precondition DFT's relaxation, 2 runs (8 atoms): 8 to 9 s each on 4 vCPUs (AMD EPYC).", "VASP, BEEF-vdW relaxation, 2 runs (8 atoms): 7.1 min (120 k-points, 5 steps) and 21 min (256 k-points, 6 steps) on 16 vCPUs (AMD EPYC).", "VASP, BEEF-vdW single point with band energies (8 atoms, 256 k-points, bands at 150 k-points): 3.4 min on 16 vCPUs (Intel Xeon).", "Together these used 10 vCPU-hours."]}}